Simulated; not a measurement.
{"formula": "Sb2Te3", "space_group": "P-3m1", "property": "refractive index and optical absorption", "method": {"name": "r²SCAN+rVV10 by independent particles, moved to HSE06's gap, without excitons, local fields, phonons or spin–orbit coupling", "program": "dft", "known_error": "In our test on PbTe, whose gap spin–orbit coupling nearly closes, this method falsely made it a solar cell of 28% efficiency."}, "notes": ["Local fields would lower the index and the absorption most for light polarised perpendicular to its layers. In our tests on four layered semiconductors, that index less the one within the layers was 0.2 to 0.6 too high, so a large birefringence may be half the real one, and a small one many times too small or of the wrong sign. If p, d or f levels of Sb and Te form a band edge, spin–orbit coupling mixes them, which can brighten a weak or forbidden transition, though not one that parity forbids.", "The remaining notes are on the crystal's structure and ground state.", "Without spin–orbit coupling, a narrow gap in r²SCAN+rVV10 of a compound of Sb, Te, Hg or Tl can be too wide as well as too narrow.", "With spin–orbit coupling a gap in r²SCAN+rVV10 is usually too narrow, so it needn't be nearer the real one than the gap without."], "caution": "Some of these results are doubtful; see the notes after them.", "values": {"refractive_index_at_long_wavelengths": 5.62, "electronic_permittivity": 31.6, "refractive_index_at_589_nm": 5.71, "refractive_index_at_589_nm_by_polarisation": {"across c": 4.73, "along c": 7.51}, "birefringence_at_long_wavelengths": 0.506, "birefringence_at_589_nm": 2.778, "abbe_number": null, "onset_of_direct_absorption_at_1_per_μm_eV": 0.74, "onset_above_band_gap_eV": 0.18, "onset_of_direct_absorption_at_10_per_μm_eV": 1.05, "direct_absorption_at_589_nm_per_μm": 91, "efficiency_of_an_ideal_solar_cell_0.5_μm_thick_by_direct_absorption_percent": 16.0}, "measured": ["Measured on Sb2Te3 (R-3m): electronic permittivity 51 (in the basal plane, 300 K, infrared reflectance).", "Measured on Sb2Te3 (R-3m): electronic permittivity 32.5 (along c).", "Measured on Sb2Te3 (R-3m): electronic permittivity 51 (in the basal plane).", "Measured on Sb2Te3 (trigonal, R-3m): refractive index 9."], "structure": {"cell": {"a": 4.267, "c": 10.584}, "sites": [["Sb", "2d", "1/3", "2/3", 0.1876], ["Te", "1a", 0, 0, 0], ["Te", "2d", "1/3", "2/3", 0.6514]], "relaxed_in": "r²SCAN+rVV10", "starting_structure": "a calculated one from the Open Quantum Materials Database"}, "ground_state": {"method": "r²SCAN+rVV10", "program": "dft", "energy_above_hull_meV_per_atom": 0, "magnetic_order": "none"}, "notes_on_the_results": {"notes": ["Spin–orbit coupling takes much of HSE06's gap, so this spectrum, which lacks it, may be far from the real one.", "Every transition is moved up by 0.15 eV, which makes the least direct gap 0.56 eV, as in HSE06. That is also its band gap.", "The transition across r²SCAN+rVV10's least direct gap, at Γ, is weak: its Kane energy 2|p|²/m is 0.69 eV, as a mean over polarisations (0.00 across c and 2.1 along c). The first transition at that point whose mean Kane energy is 1 eV or more lies 0.18 eV higher.", "Up to 8 eV, the mean ε₂, smoothed, has peaks of 56 at 1.9 eV and 5.6 at 7.2 eV.", "Light of 589 nm lies above the direct gap, so the index there is the real part of a complex one, which we haven't tested and which can change fast with the wavelength. The mean index doesn't rise from 656 nm to 486, where it is 6.82 and 4.35, so it has no Abbe number.", "Sunlight (AM1.5G) offers 64.3 mA/cm² above the band gap of 0.56 eV, of which a film 500 nm thick on a mirror, with no reflection at its front, absorbs 59.3. With only the radiative loss of a perfect absorber with that gap, a film's efficiency would be 16.0%.", "Spin–orbit coupling, which is left out, narrows the least direct gap by 0.43 eV, and may move the onsets by as much. A solar cell's efficiency could be far from this one.", "Spin–orbit coupling may invert these bands, which would make this spectrum's edge false.", "The onsets share the error of HSE06's gap. In our tests on 27 semiconductors to which it gave under 1 eV, HSE06 missed the measured gap by 0.2 eV on average."]}, "run_times": {"this_property": ["HSE06 single point with band energies (5 atoms, 144 k-points, bands at 7 k-points): 23 s on 16 vCPUs (AMD EPYC).", "r²SCAN+rVV10 single point with independent-particle optics, 2 runs (5 atoms, 243 k-points): 12 s (1 k-point for the optics, 8 empty bands) and 4.4 min (30 empty bands) on 4 vCPUs (AMD EPYC).", "Together these used 25 vCPU-minutes."]}}